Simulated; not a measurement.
{"formula": "Ag2SiTe3", "space_group": "Imm2", "property": "Bader charges", "method": {"name": "r²SCAN+rVV10, with Bader's analysis of the density", "program": "our DFT code", "known_error": "In our tests on over 100 crystals, our DFT code's and VASP's mean charges of an element differed by 0.01 e in the median, and by about 0.3 e at most, in perchlorates, where our DFT code's match a calculation with all the electrons."}, "notes": ["A Bader charge is not an oxidation state: in a salt it's usually smaller, and in an alloy it also counts how the atoms share the space.", "Our own script averages the atoms' charges, and gives any maximum of the density on a bond between two like atoms of a non-metal or metalloid to those atoms.", "Electrons between the atoms, as in an electride, count as an atom's unless the density has a maximum there.", "The values leave out spin–orbit coupling.", "The remaining notes are on the crystal's structure and ground state.", "r²SCAN+rVV10 puts Cu's and Ag's filled d levels too high, so such a compound's gap is typically 0.6 to 1.1 eV too narrow, and can close."], "structure": {"cell": {"a": 4.319, "b": 13.006, "c": 6.396}, "sites": [["Ag", "4d", 0, 0.3395, 0], ["Si", "2a", 0, 0, 0.0283], ["Te", "2b", 0, 0.5, 0.2849], ["Te", "4d", 0, 0.1613, 0.2361]], "relaxed_in": "r²SCAN+rVV10", "starting_structure": "a calculated one, made by putting other elements into a structure from the Materials Project or the Crystallography Open Database and relaxing it with the learned potential PET-OMat"}, "values": {"mean_charges_e": {"Ag": 0.14, "Si": 0.78, "Te": -0.35}, "mean_basin_volumes_Å3": {"Ag": 24.8, "Si": 18.0, "Te": 37.4}}, "ground_state": {"method": "r²SCAN+rVV10", "program": "our DFT code", "energy_above_hull_meV_per_atom": 40, "magnetic_order": "none"}, "notes_on_the_results": {"notes": ["The remaining notes are on the crystal's structure and ground state.", "Another structure of this formula, one built by analogy with a form of Ag₂SiS₃, in space group P2_1/c, lies 25 meV per atom below the crystal."]}, "run_times": {"this_property": ["Our DFT code, r²SCAN+rVV10 single point with Bader charges (6 atoms, 480 k-points): 33 s on 4 vCPUs (AMD EPYC)."]}}